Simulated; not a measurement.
{"formula": "La2Mg3Ag4", "space_group": "Cmce", "property": "electric field gradients and quadrupole couplings", "method": {"name": "r²SCAN", "program": "dft", "known_error": "In our tests on 74 crystals, 83 quadrupole couplings of various elements lay typically 10% from the measured ones, and within 25% four times in five, though small ones can be far off."}, "notes": ["The gradients are for atoms at rest. Vzz is the tensor's principal value of largest size. A coupling is the size of eQVzz/h, for the isotope's tabulated quadrupole moment Q (Stone, IAEA, INDC(NDS)-0833, 2021). A site's number counts its element's sites in the structure's order."], "caution": "Some of these results are doubtful; see the notes after them.", "values": {"sites": {"La": {"Vzz_1e21_V_per_m2": -2.62, "asymmetry": 0.91, "Vzz_axis": "along a", "isotope": "139La", "quadrupole_coupling_size_MHz": 13.0, "highest_NQR_line_MHz": 2.54}, "Mg1": {"Vzz_1e21_V_per_m2": -0.6, "asymmetry": 0.52, "isotope": "25Mg", "quadrupole_coupling_size_MHz": 2.91, "highest_NQR_line_MHz": 0.834}, "Mg2": {"Vzz_1e21_V_per_m2": 0.53, "asymmetry": 0.1, "isotope": "25Mg", "quadrupole_coupling_size_MHz": 2.56, "highest_NQR_line_MHz": 0.768}, "Ag1": {"Vzz_1e21_V_per_m2": 6.58, "asymmetry": 0.36}, "Ag2": {"Vzz_1e21_V_per_m2": 2.79, "asymmetry": 0.22}}}, "structure": {"cell": {"a": 6.24, "b": 17.025, "c": 7.928}, "sites": [["La", "8f", 0, 0.1067, 0.4111], ["Mg", "4a", 0, 0, 0], ["Mg", "8e", 0.25, 0.2704, 0.25], ["Ag", "8e", 0.25, 0.4368, 0.25], ["Ag", "8f", 0, 0.1718, 0.0197]], "relaxed_in": "r²SCAN", "starting_structure": "a calculated one from the Alexandria database"}, "ground_state": {"method": "r²SCAN", "program": "dft", "energy_above_hull_meV_per_atom": 62, "magnetic_order": "none"}, "notes_on_the_results": {"notes": ["At Mg1, Mg2, Ag1 and Ag2, a coarser mesh of k-points may change the gradient by up to a quarter, or by 0.04 × 10²¹ V/m² where it is small.", "Where the asymmetry is near 1, Vzz's sign and axis say little."]}, "run_times": {"this_property": ["r²SCAN single point with electric field gradients, 2 runs (18 atoms): 16 s (480 k-points) and 32 s (216 k-points) on 16 vCPUs."]}}